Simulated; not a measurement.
{"formula": "Gd2W2O9", "space_group": "P-1", "property": "lattice thermal conductivity", "of": {"temperature_K": 300}, "method": {"name": "the phonons' Boltzmann equation with three-phonon, four-phonon and isotope scattering but none by spins, and wave-like tunnelling between branches, on forces from r²SCAN", "program": "The DFT code, phono3py 4.13 and FourPhonon 1.3, with our own scripts for the force constants", "known_error": "In our test of r²SCAN near 300 K on 44 crystals that are bonded in three dimensions, it lay typically 13% above single crystals' measured values and 50% above polycrystals', and one in ten was off by a factor of 2. None of those was a metal or a magnet, or held hydrogen."}, "notes": ["The crystal is taken as perfectly ordered, and any mixing of its elements on one kind of site, as in a solid solution, would usually lower the conductivity, and greatly if their masses differ widely.", "The conductivity is a mean over directions, for the perfect lattice as it is at 0 K, whether or not that survives to this temperature.", "The force constants were fitted to the forces in 142 randomly displaced supercells, with Born charges found by perturbation theory with PBEsol+U, on the crystal as relaxed in that, with a U of 6.2 eV on W.", "The forces are those of the antiferromagnetic state that was calculated, at 0 K. Heat that the spins carry is left out, and so is their scattering of phonons. That scattering would lower the lattice's part, above all where the spins are disordered. In our test at 300 K, MnF₂, MnO and MnTe, and NiO and Fe₂O₃ with a U, came out at 0.7 to 1.4 times their measured conductivities, but Cr₂O₃ at 3.4 times.", "The strongest bonds set the cubic forces' share, which says little of a loosely held atom.", "The carriers' medians are weighted by the heat that each mode carries, and that of the free path needn't be the product of the other two. These medians follow whichever modes still carry the heat, so more scattering can raise them.", "Branches are counted from the lowest at each wavevector.", "The phonons' mesh has 245 wavevectors, and a listed mode's share of the heat is that of all its equivalent wavevectors together. The modes nearest Γ also stand for the longer waves that the mesh misses, so their shares, and those of the lowest frequencies, depend on the mesh.", "Tunnelling between branches is in the conductivity, and is left out of the shares of the heat and of the medians.", "An element's sites are numbered in the order in which the structure lists them.", "The heat capacity and the diffusivity too are the vibrations' alone.", "Wavevectors q are in the reciprocal axes of the conventional cell.", "The values leave out spin–orbit coupling.", "The remaining notes are on the crystal's structure and ground state.", "In a wide-gap oxide of Ti, V, Nb, Ta, Mo or W, the gap in r²SCAN is typically 0 to 15% below the measured edge of absorption, by our tests.", "r²SCAN can choose the wrong magnetic order, or give one to a crystal that really has none."], "caution": "The crystal's structure or ground state is in some doubt; see the notes after the results.", "values": {"conductivity_W_per_m_K": 2.4, "conductivity_by_axis_W_per_m_K": {"a": 2.6, "b": 2.4, "c": 2.1}, "principal_conductivities_W_per_m_K": [2.0, 2.4, 2.9], "isotopically_pure_conductivity_W_per_m_K": 2.4, "conductivity_in_100_nm_grains_W_per_m_K": 1.9, "conductivity_by_axis_within_one_100_nm_grain_W_per_m_K": {"a": 2.1, "b": 1.9, "c": 1.8}, "frequency_below_which_heat_is_carried_in_100_nm_grains_cm-1": {"50%": 53, "90%": 293}, "percent_of_heat_by_the_lowest_three_branches_in_100_nm_grains": 64, "lattice_thermal_diffusivity_mm2_per_s": 0.98, "isochoric_heat_capacity_MJ_per_m3_K": 2.48, "heat_carriers": {"median_free_path_nm": 22, "median_speed_km_per_s": 2.4, "median_lifetime_ps": 7.9, "percent_of_heat_capacity_that_carries_half_the_heat": 0.64}, "frequency_below_which_heat_is_carried_cm-1": {"50%": 46, "90%": 220}, "percent_of_heat_by_frequency_cm-1": {"0 to 50": 56, "50 to 100": 24, "100 to 150": 6, "150 to 200": 3, "200 to 250": 2, "250 to 300": 2, "300 to 350": 1, "350 to 400": 1, "over 400": 5}, "percent_of_heat_by_branch": {"1": 26, "2": 25, "3": 22, "4": 3, "5": 2, "6": 1, "7 to 78": 22}, "modes_that_carry_the_most_heat": [{"branch": 3, "at": "q = (1/7, 0, 0)", "equivalent_wavevectors": 2, "frequency_cm-1": 37, "speed_km_per_s": 5.1, "lifetime_ps": 20, "percent_of_heat": 4.2}, {"branch": 1, "at": "q = (0, 1/7, 0)", "equivalent_wavevectors": 2, "frequency_cm-1": 17, "speed_km_per_s": 2.4, "lifetime_ps": 60, "percent_of_heat": 2.8}, {"branch": 3, "at": "q = (0, 0, 1/5)", "equivalent_wavevectors": 2, "frequency_cm-1": 44, "speed_km_per_s": 4.4, "lifetime_ps": 13, "percent_of_heat": 2.7}, {"branch": 3, "at": "q = (0, 1/7, 0)", "equivalent_wavevectors": 2, "frequency_cm-1": 34, "speed_km_per_s": 4.6, "lifetime_ps": 14, "percent_of_heat": 2.4}, {"branch": 1, "at": "q = (1/7, 0, 0)", "equivalent_wavevectors": 2, "frequency_cm-1": 18, "speed_km_per_s": 2.5, "lifetime_ps": 40, "percent_of_heat": 2.2}, {"branch": 2, "at": "q = (1/7, 0, 0)", "equivalent_wavevectors": 2, "frequency_cm-1": 19, "speed_km_per_s": 2.6, "lifetime_ps": 37, "percent_of_heat": 2.1}, {"branch": 3, "at": "q = (1/7, 1/7, 0)", "equivalent_wavevectors": 2, "frequency_cm-1": 48, "speed_km_per_s": 4.7, "lifetime_ps": 10, "percent_of_heat": 1.8}, {"branch": 2, "at": "q = (0, 1/7, 0)", "equivalent_wavevectors": 2, "frequency_cm-1": 19, "speed_km_per_s": 2.6, "lifetime_ps": 32, "percent_of_heat": 1.8}], "heat_capacity_weighted_anharmonic_linewidth_percent_of_frequency": 2.8, "cubic_forces_at_classical_thermal_displacements_percent_of_harmonic": 14, "four_phonon_percent_of_heat_carrying_phonons_scattering": 5, "tunnelling_percent_of_conductivity": 19}, "structure": {"cell": {"a": 6.753, "b": 7.064, "c": 7.338, "alpha": 71, "beta": 84.47, "gamma": 82.85}, "sites": [["Gd", "2i", 0.1161, 0.283, 0.3842], ["Gd", "2i", 0.3503, 0.7382, 0.8437], ["W", "2i", 0.2262, 0.2657, 0.945], ["W", "2i", 0.3421, 0.7939, 0.3635], ["O", "2i", 0.0017, 0.7591, 0.9049], ["O", "2i", 0.1399, 0.6444, 0.3722], ["O", "2i", 0.1706, 0.4888, 0.7476], ["O", "2i", 0.184, 0.9085, 0.5404], ["O", "2i", 0.2339, 0.0611, 0.8499], ["O", "2i", 0.3157, 0.4285, 0.0892], ["O", "2i", 0.3519, 0.0662, 0.2165], ["O", "2i", 0.4633, 0.3007, 0.4689], ["O", "2i", 0.4694, 0.738, 0.1432]], "relaxed_in": "r²SCAN", "starting_structure": "a calculated one from the Materials Project"}, "ground_state": {"method": "r²SCAN", "program": "dft", "energy_above_hull_meV_per_atom": 22, "magnetic_order": "antiferromagnetic", "kind_of_order_is_decided_in_this_method": false}, "notes_on_the_results": {"notes": ["The direction of the lowest principal value lies 26° from c.", "The conductivity would be 4% higher without four-phonon scattering, and unchanged in the relaxation-time approximation.", "Our own correction for the longest sound waves, which phono3py's mesh samples poorly, gives 14% of the conductivity.", "The grains' walls are taken to scatter every phonon. The conductivity in grains includes 0.46 W/(m K) of tunnelling, which was calculated again with the walls' scattering added to the modes' widths. The values by axis within one grain include tunnelling.", "Tunnelling isn't calculated again for the mean values without four-phonon scattering and with one isotope of each element, but is held at 0.45 W/(m K).", "By the fitted force constants, the lowest optical mode at Γ is 72 cm⁻¹, with 67% of its kinetic energy on Gd (61% on Gd1) and 25% on W (13% on W2 and 12% on W1); and the lowest mode of the waves that double the cell, at q = (0, 1/2, 1/2), is 44 cm⁻¹, with 46% of its kinetic energy on Gd (34% on Gd1 and 12% on Gd2), 38% on W (26% on W1 and 12% on W2) and 16% on O. A mode can be low because its atoms are heavy, so these shares needn't show which atom is held most loosely.", "A separate calculation of its harmonic spectrum, by frozen waves, found no imaginary mode at its own wavevectors.", "The remaining notes are on the crystal's structure and ground state.", "Another structure of this formula, one from the Materials Project in space group P2_1/c, lies 22 meV per atom below the crystal.", "The magnetic order is undecided, since the lowest states are too close to rank with confidence."]}, "run_times": {"this_property": ["Drawing of randomly displaced supercells: 7 s on 4 vCPUs (AMD EPYC).", "r²SCAN single point, 146 runs (spin-polarised): from 13 s (78 atoms, 2 k-points) to 2.3 min (130 atoms, 2×2×2 k-mesh) on 16 vCPUs, summing to 1.7 h.", "PBEsol+U single point, 2 runs (26 atoms, spin-polarised): 18 s (36 k-points) and 57 s (120 k-points) on 16 vCPUs (AMD EPYC).", "PBEsol+U relaxation (26 atoms, 36 k-points, spin-polarised, 7 steps): 37 s on 16 vCPUs (AMD EPYC).", "PBEsol+U single point with band energies, 2 runs (26 atoms, 120 k-points, spin-polarised): 56 s (bands at 38 k-points) and 1.7 min (bands at 140 k-points) on 16 vCPUs (AMD EPYC).", "PBEsol+U DFPT permittivity and Born charges with their ground state (26 atoms, 48 k-points, further k-points of its own for the field's response, spin-polarised): 2.4 min on 16 vCPUs (AMD EPYC).", "phono3py and FourPhonon, phonon Boltzmann transport with three-phonon scattering and randomly sampled four-phonon processes, after a fit of force constants to given forces (26 atoms, 245 three-phonon q-points): 28 min on 16 vCPUs (AMD EPYC).", "Together these used 37 vCPU-hours."]}}